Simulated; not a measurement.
{"formula": "NaTlPaCl6", "space_group": "P-31c", "property": "electric field gradients and quadrupole couplings", "method": {"name": "r²SCAN+rVV10", "program": "dft", "known_error": "In our tests on 74 crystals, none a known magnet or with a U, 83 quadrupole couplings lay typically 10% from the measured ones, but small ones can be far off, and in four salts with nearly degenerate d orbitals Fe's Mössbauer splittings were mostly 1.6 to 3 times too large."}, "notes": ["The gradients are for atoms at rest. Vzz is the tensor's principal value of largest size. A coupling is the size of eQVzz/h, for the isotope's tabulated quadrupole moment Q (Stone, IAEA, INDC(NDS)-0833, 2021).", "Spin–orbit coupling is left out, which can move the gradients at and beside Tl and Pa. In our tests it moved some heavy elements' by next to nothing, and Bi's in Bi₂Se₃ by over half.", "We haven't compared a gradient at Tl with measurement, so the known error doesn't cover it.", "The gradients are those of the magnetic state, whose order, uneven filling of the orbitals or slight distortion can give a site a gradient or an asymmetry that the structure's symmetry forbids. Where it makes a site's atoms differ, the largest is given. An NQR line leaves out the hyperfine field of that order, which would split it.", "The remaining notes are on the crystal's structure and ground state.", "Few compounds of Pa have been made, so a missing competing phase is likelier than usual.", "A partly filled 5f shell has several states in r²SCAN, and a calculation can end in one that is up to 0.1 eV per atom above the lowest, with another gap and another ranking of the magnetic orders.", "r²SCAN puts the filled 5f levels of protactinium too high and the empty ones too low, so the real gap may be much wider than r²SCAN's, as it was by 1.5 to 2 eV in our tests of three dioxides.", "With spin–orbit coupling a gap in r²SCAN+rVV10 is usually too narrow, so it needn't be nearer the real one than the gap without.", "r²SCAN+rVV10 can choose the wrong magnetic order, or give one to a crystal that really has none."], "caution": "The crystal's structure or ground state is in some doubt; see the notes after the results.", "structure": {"cell": {"a": 7.104, "c": 13.039}, "sites": [["Na", "2c", "1/3", "2/3", 0.25], ["Tl", "2b", 0, 0, 0], ["Pa", "2d", "2/3", "1/3", 0.25], ["Cl", "12i", 0.0131, 0.3763, 0.6334]], "relaxed_in": "r²SCAN+rVV10", "starting_structure": "a calculated one from the Alexandria database"}, "values": {"sites": {"Na": {"Vzz_1e21_V_per_m2": 0.073, "asymmetry": 0.0, "isotope": "23Na", "quadrupole_coupling_size_MHz": 0.184, "highest_NQR_line_MHz": 0.092}, "Tl": {"Vzz_1e21_V_per_m2": 0.82, "asymmetry": 0.0}, "Pa": {"Vzz_1e21_V_per_m2": null}, "Cl": {"Vzz_1e21_V_per_m2": 3.21, "asymmetry": 0.71, "Vzz_axis": "at 14° to its shortest bond (to Pa)", "isotope": "35Cl", "quadrupole_coupling_size_MHz": 6.35, "highest_NQR_line_MHz": 3.43}}}, "ground_state": {"method": "r²SCAN+rVV10", "program": "dft", "energy_above_hull_meV_per_atom": 18, "magnetic_order": "ferromagnetic", "kind_of_order_is_decided_in_this_method": false}, "notes_on_the_results": {"notes": ["In 10²¹ V/m², Vzz comes out as +1.32 (asymmetry 0.00) at Pa. That isn't given as a value, since the f shell may be partly filled, and this calculation can't be relied on for which of its orbitals are filled.", "By Löwdin's projections, Cl's p orbital along the axis of Vzz holds 1.73 electrons, and the two across it 1.84 each on average. These counts move charge from anions to cations, so they compare only between sites with like neighbours, and to about 0.03 electron. In our tests an imbalance of under 0.2 electron followed the gradient poorly.", "The remaining notes are on the crystal's structure and ground state.", "The ground state's moments on protactinium are the spins alone, without the orbital moments that spin–orbit coupling brings. The real moments on protactinium, and their order, may be quite different, or they may vanish.", "The magnetic order is undecided, since the lowest states are too close to rank with confidence. The spins lie 7.1 Å or more apart and hardly couple, so they would be paramagnetic at all but the lowest temperatures."]}, "run_times": {"this_property": ["r²SCAN+rVV10 single point with electric field gradients (18 atoms, 75 k-points, spin-polarised): 21 s on 16 vCPUs (AMD EPYC).", "r²SCAN+rVV10 single point (18 atoms, 75 k-points, spin-polarised): 28 s on 16 vCPUs (AMD EPYC).", "Together these used 13 vCPU-minutes."]}}